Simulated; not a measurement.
{"material": "HfO2 with Zr on 75% of the cation sites, stress-free", "series": ["HfO2 with n Zr on cation sites, in a cell of 32 formula units, stress-free: the number n changes", "HfO2 with 24 Zr on cation sites, in a cell of 32 formula units, stress-free: the dopants' arrangement changes"], "method": "Plane-wave PAW DFT in our DFT code, with static nuclei, in a neutral periodic cell of 32 formula units, Zr24Hf8O64. Structures were searched with the learned potential PET-MAD, which also proposed the steps, and relaxed on r²SCAN+rVV10's forces at the k-point (¼, ¼, ¼). Values in r²SCAN, PBEsol and LDA are each relaxed again in that functional, on its own lattice, and HSE06's are single points on the r²SCAN+rVV10 structures. Energies, gaps and charges are taken on four k-points that include Γ, after a search for lower electronic states, which also tries spin in the main method, and in the others if the gap is narrow. A gap is between the last filled and the first empty level there, a defect's included. The smooth cutoff is centred at 570 eV, or 510 eV in HSE06. The cell's edges are free and its angles held, but for the monoclinic phase's own. The polar phase's long axis is a, its polar and spacer layers alternate along b, and its polar axis is c. Space groups are those of the pure oxides. Each phase was tested for a plateau by relaxing its atoms further, towards 0.001 eV/Å, and then its cell if they moved, and any fall of over 0.5 meV per formula unit was kept. The cations are in one fixed quasi-random arrangement. Coordinations are Hoppe's effective ones, with their weighted bond lengths. The search for the tetragonal phase leans against forms in which Hf and Zr lose their eighth bond, and of two searches for a sevenfold phase, one that keeps it whole is preferred to one that half collapses. Two cells' levels are lined up by the mean electrostatic potential at their O atoms. There is no vibrational, surface or interface energy.", "known_errors": ["The checks against measurements give mean differences, for r²SCAN+rVV10 unless another method is named. Our marks were set beforehand. A value's is in brackets, and changes between compositions or stresses have to be within 50% of their size, with 80% going the right way.", "The polar phase's lattice constants, against measured ones of HfO2 with Ce, Y or Zr and of ZrO2: 0.6% off on 16 values (mark 1%). This met our marks.", "The HSE06 gap, against a film of Hf0.5Zr0.5O2: 6% too high on 1 value (mark 10%). This met our marks.", "The tetragonal phase's energy over the monoclinic's at 0 K, against the heats of that change in hot HfO2 and ZrO2: 28% too high on 2 values (mark 30%); the change is 98% off. This missed our marks.", "Whether the dopants with which one lab found a high remanent polarisation (Y, La, Sr, Ba, Nd, Sm and Er) favour polar over monoclinic HfO2, at 6.25%, more than those with a low one (Al, Ga, In, Mg, Co and Ni): 42 of 42 pairs go the right way. This met our marks. The order within either group wasn't tested.", "Which way HfO2's phases move with more Y, Sr, Ba, Mg or Ce, against experiment: 5 of 6 go the right way. This met our marks. The wrong one is Mg's.", "Other dopants weren't checked, nor the effects of vacancies or strain.", "VASP's r²SCAN+rVV10 differs by 6% on 23 energies (of 36 meV per formula unit on average).", "In undoped crystals, on 33 energies (of 47 meV per formula unit on average), the differences from the RPA are 6% for r²SCAN+rVV10, 33% for r²SCAN, 13% for PBEsol, 35% for LDA and 50% for HSE06.", "A doped cell's stress-free phases are searched twice, the second time harder. So a lower form may remain.", "Another quasi-random arrangement of the dopants changed 84 energies between phases by 24% on average, and 28 meV per formula unit at most."], "doubts": ["Some of these results are doubtful; see the notes after them."], "energy_over_the_polar_phase_meV_per_formula_unit": {"monoclinic (P2₁/c)": {"r²SCAN+rVV10": -36.4, "r²SCAN": -53.0, "PBEsol": -54.5, "LDA": -41.7, "HSE06": -63.9, "methods_agree_on_the_sign": "yes"}, "antipolar orthorhombic (Pbca)": {"r²SCAN+rVV10": -15.3, "r²SCAN": -11.5, "PBEsol": -12.6, "LDA": -14.5, "HSE06": -9.0, "methods_agree_on_the_sign": "yes"}, "tetragonal (P4₂/nmc)": {"r²SCAN+rVV10": 40.2, "r²SCAN": 43.3, "PBEsol": 38.2, "LDA": 24.6, "HSE06": 42.8, "methods_agree_on_the_sign": "yes"}, "non-polar orthorhombic (Pbcn)": {"r²SCAN+rVV10": 99.2, "r²SCAN": 59.4, "PBEsol": 96.5, "HSE06": 31.8, "methods_agree_on_the_sign": "yes among these, but there is no value in LDA"}}, "lowest_of_these": {"r²SCAN+rVV10": "monoclinic", "r²SCAN": "monoclinic", "PBEsol": "monoclinic", "LDA": "monoclinic", "HSE06": "monoclinic"}, "r²SCAN+rVV10_over_the_polar_phase_in_two_other_quasi_random_arrangements_searched_once_meV_per_formula_unit": [{"monoclinic": -36.9, "antipolar": -15.2, "tetragonal": 40.2, "Pbcn": 99.5}, {"monoclinic": -36.9, "antipolar": -15.3, "tetragonal": 40.3, "Pbcn": 99.3}], "changes": {"from": "HfO2, stress-free", "the monoclinic (P2₁/c) phase's energy over the polar phase's, in meV per formula unit": {"r²SCAN+rVV10": 7.8, "r²SCAN": 8.7, "PBEsol": 6.3, "LDA": 7.9, "HSE06": 5.4, "methods_agree_on_the_sign": "yes"}, "the antipolar orthorhombic (Pbca) phase's energy over the polar phase's, in meV per formula unit": {"r²SCAN+rVV10": 4.5, "r²SCAN": 4.5, "PBEsol": 4.1, "LDA": 4.1, "HSE06": 4.4, "methods_agree_on_the_sign": "yes"}, "the tetragonal (P4₂/nmc) phase's energy over the polar phase's, in meV per formula unit": {"r²SCAN+rVV10": -41.1, "r²SCAN": -39.4, "PBEsol": -37.1, "LDA": -43.7, "HSE06": -34.4, "methods_agree_on_the_sign": "yes"}, "the non-polar orthorhombic (Pbcn) phase's energy over the polar phase's, in meV per formula unit": {"r²SCAN+rVV10": 33.3, "r²SCAN": 39.0, "PBEsol": 33.9, "HSE06": 35.9, "methods_agree_on_the_sign": "yes among these, but there is no value in LDA"}, "the polar phase's gap, in eV": {"r²SCAN+rVV10": -0.51, "r²SCAN": -0.51, "PBEsol": -0.44, "LDA": -0.41, "HSE06": -0.53, "methods_agree_on_the_sign": "yes"}, "the polar phase's last filled and first empty levels, in eV": {"HSE06": [0.01, -0.53]}}, "phases": {"polar orthorhombic (Pca2₁)": {"search": "PET-MAD relaxed 3 starts, of which 3 kept this phase, and r²SCAN+rVV10 refined 2.", "r²SCAN+rVV10": {"a_b_c_A": [5.26, 5.05, 5.073], "volume_per_cation_site_A3": 33.69, "by_element": {"Zr": {"coordination": 6.8, "bond_A": 2.146, "bader_charge_e": 2.69}, "Hf": {"coordination": 6.8, "bond_A": 2.134, "bader_charge_e": 2.73}, "O": {"coordination": 3.4, "bond_A": 2.142, "bader_charge_e": -1.35}}, "mean_anion_shifts_from_fluorite_A": {"tetragonal_along_a": 0.356, "polar_along_c": 0.288, "antipolar_along_c": 0.282}, "rms_shift_from_the_pure_phase_A": 0.02}, "r²SCAN": {"a_b_c_A": [5.277, 5.061, 5.088]}, "PBEsol": {"a_b_c_A": [5.25, 5.042, 5.063]}, "LDA": {"a_b_c_A": [5.206, 5.007, 5.022]}, "gap_eV": {"r²SCAN+rVV10": 4.47, "r²SCAN": 4.47, "PBEsol": 3.94, "LDA": 3.96, "HSE06": 5.61}}, "monoclinic (P2₁/c)": {"search": "PET-MAD relaxed 3 starts, of which 3 kept this phase, and r²SCAN+rVV10 refined 2.", "r²SCAN+rVV10": {"a_b_c_A": [5.282, 5.118, 5.22], "angles_deg": [90.0, 90.0, 99.2], "volume_per_cation_site_A3": 34.83, "by_element": {"Zr": {"coordination": 6.7, "bond_A": 2.141, "bader_charge_e": 2.68}, "Hf": {"coordination": 6.8, "bond_A": 2.13, "bader_charge_e": 2.72}, "O": {"coordination": 3.4, "bond_A": 2.139, "bader_charge_e": -1.35}}}, "r²SCAN": {"a_b_c_A": [5.321, 5.143, 5.214], "angles_deg": [90.0, 90.0, 99.4]}, "PBEsol": {"a_b_c_A": [5.289, 5.12, 5.202], "angles_deg": [90.0, 90.0, 99.6]}, "LDA": {"a_b_c_A": [5.234, 5.076, 5.171], "angles_deg": [90.0, 90.0, 99.5]}, "gap_eV": {"r²SCAN+rVV10": 4.22, "r²SCAN": 4.21, "PBEsol": 3.64, "LDA": 3.66, "HSE06": 5.3}, "last_filled_and_first_empty_levels'_shifts_from_the_polar_phase_eV": {"HSE06": [0.01, -0.29]}}, "antipolar orthorhombic (Pbca)": {"search": "PET-MAD relaxed 3 starts, of which 3 kept this phase, and r²SCAN+rVV10 refined 2.", "r²SCAN+rVV10": {"a_b_c_A": [5.25, 5.022, 5.074], "volume_per_cation_site_A3": 33.45, "by_element": {"Zr": {"coordination": 6.8, "bond_A": 2.149, "bader_charge_e": 2.69}, "Hf": {"coordination": 6.9, "bond_A": 2.137, "bader_charge_e": 2.73}, "O": {"coordination": 3.5, "bond_A": 2.144, "bader_charge_e": -1.35}}}, "r²SCAN": {"a_b_c_A": [5.259, 5.035, 5.089]}, "PBEsol": {"a_b_c_A": [5.241, 5.014, 5.065]}, "LDA": {"a_b_c_A": [5.202, 4.977, 5.023]}, "gap_eV": {"r²SCAN+rVV10": 4.42, "r²SCAN": 4.4, "PBEsol": 3.87, "LDA": 3.9, "HSE06": 5.55}, "last_filled_and_first_empty_levels'_shifts_from_the_polar_phase_eV": {"HSE06": [-0.12, -0.18]}}, "tetragonal (P4₂/nmc)": {"search": "PET-MAD relaxed 3 starts, of which 3 kept this phase, and r²SCAN+rVV10 refined 2.", "r²SCAN+rVV10": {"a_b_c_A": [5.195, 5.073, 5.073], "volume_per_cation_site_A3": 33.42, "by_element": {"Zr": {"coordination": 6.7, "bond_A": 2.155, "bader_charge_e": 2.7}, "Hf": {"coordination": 6.6, "bond_A": 2.143, "bader_charge_e": 2.74}, "O": {"coordination": 3.3, "bond_A": 2.152, "bader_charge_e": -1.35}}, "rms_shift_from_the_pure_phase_A": 0.01, "share_of_Hf_and_Zr_with_eight_bonds_of_those_that_vacancies_allow": 1}, "r²SCAN": {"a_b_c_A": [5.22, 5.084, 5.084]}, "PBEsol": {"a_b_c_A": [5.176, 5.063, 5.063]}, "LDA": {"a_b_c_A": [5.109, 5.024, 5.024]}, "gap_eV": {"r²SCAN+rVV10": 4.7, "r²SCAN": 4.71, "PBEsol": 4.12, "LDA": 4.06, "HSE06": 5.82}, "last_filled_and_first_empty_levels'_shifts_from_the_polar_phase_eV": {"HSE06": [-0.21, 0.01]}}, "non-polar orthorhombic (Pbcn)": {"search": "PET-MAD relaxed 3 starts, of which 3 kept this phase, and r²SCAN+rVV10 refined 2.", "r²SCAN+rVV10": {"a_b_c_A": [5.675, 4.98, 5.202], "volume_per_cation_site_A3": 36.76, "by_element": {"Zr": {"coordination": 5.8, "bond_A": 2.096, "bader_charge_e": 2.7}, "Hf": {"coordination": 5.8, "bond_A": 2.082, "bader_charge_e": 2.74}, "O": {"coordination": 2.9, "bond_A": 2.092, "bader_charge_e": -1.36}}}, "r²SCAN": {"a_b_c_A": [5.728, 4.968, 5.23]}, "PBEsol": {"a_b_c_A": [5.684, 4.966, 5.197]}, "gap_eV": {"r²SCAN+rVV10": 5.11, "r²SCAN": 5.05, "PBEsol": 4.53, "HSE06": 6.25}, "last_filled_and_first_empty_levels'_shifts_from_the_polar_phase_eV": {"HSE06": [-0.4, 0.24]}}}, "r²SCAN+rVV10_structure_of_the_polar_phase": {"cell_A": [[10.521, 0.0, 0.0], [0.0, 10.101, 0.0], [0.0, 0.0, 10.146]], "fractional_positions": {"Zr": "0.0161 0.0081 0.0004; 0.0154 0.0084 0.4993; 0.9847 0.2415 0.2499; 0.0156 0.5091 0.9993; 0.0156 0.5081 0.5004; 0.9849 0.7415 0.7500; 0.2345 0.0086 0.7503; 0.2656 0.2415 0.9996; 0.2655 0.2417 0.5006; 0.2344 0.5092 0.2494; 0.2653 0.7414 0.4997; 0.5152 0.0091 0.4997; 0.4844 0.2409 0.2497; 0.5152 0.5084 0.9998; 0.5155 0.5078 0.5008; 0.4845 0.7420 0.2499; 0.4841 0.7416 0.7505; 0.7348 0.0087 0.2495; 0.7341 0.0091 0.7497; 0.7656 0.2415 0.9993; 0.7345 0.5082 0.2504; 0.7347 0.5079 0.7497; 0.7653 0.7417 0.0001; 0.7654 0.7414 0.4997", "Hf": "0.9844 0.2411 0.7499; 0.9843 0.7411 0.2501; 0.2339 0.0084 0.2501; 0.2343 0.5088 0.7506; 0.2664 0.7418 0.0009; 0.5157 0.0092 0.0001; 0.4839 0.2412 0.7502; 0.7662 0.2409 0.5005", "O": "0.1347 0.1435 0.1259; 0.1166 0.1438 0.3752; 0.1330 0.1451 0.6263; 0.1160 0.1450 0.8753; 0.0662 0.4106 0.1804; 0.1837 0.4103 0.4308; 0.0673 0.4097 0.6826; 0.1853 0.4114 0.9309; 0.1335 0.6464 0.1255; 0.1155 0.6448 0.3751; 0.1345 0.6432 0.6259; 0.1176 0.6450 0.8757; 0.0663 0.9104 0.1829; 0.1850 0.9110 0.4305; 0.0663 0.9102 0.6803; 0.1838 0.9096 0.9315; 0.3835 0.1040 0.1254; 0.3657 0.1049 0.3750; 0.3841 0.1068 0.6259; 0.3674 0.1054 0.8756; 0.3163 0.3398 0.1806; 0.4338 0.3391 0.4313; 0.3172 0.3404 0.6827; 0.4352 0.3389 0.9304; 0.3832 0.6067 0.1250; 0.3661 0.6055 0.3757; 0.3831 0.6049 0.6266; 0.3652 0.6062 0.8758; 0.3155 0.8401 0.1812; 0.4345 0.8393 0.4315; 0.3162 0.8401 0.6809; 0.4331 0.8403 0.9325; 0.6332 0.1438 0.1246; 0.6171 0.1451 0.3758; 0.6336 0.1462 0.6255; 0.6152 0.1446 0.8751; 0.5658 0.4103 0.1814; 0.6843 0.4094 0.4323; 0.5665 0.4095 0.6826; 0.6848 0.4110 0.9318; 0.6339 0.6441 0.1260; 0.6162 0.6437 0.3760; 0.6337 0.6442 0.6259; 0.6161 0.6445 0.8759; 0.5659 0.9107 0.1799; 0.6839 0.9105 0.4309; 0.5659 0.9109 0.6812; 0.6831 0.9114 0.9319; 0.8838 0.1059 0.1253; 0.8657 0.1065 0.3756; 0.8838 0.1068 0.6250; 0.8668 0.1065 0.8746; 0.8163 0.3398 0.1805; 0.9334 0.3393 0.4314; 0.8174 0.3393 0.6802; 0.9348 0.3398 0.9292; 0.8845 0.6065 0.1257; 0.8668 0.6063 0.3751; 0.8839 0.6060 0.6255; 0.8665 0.6061 0.8755; 0.8170 0.8394 0.1819; 0.9345 0.8395 0.4298; 0.8163 0.8403 0.6808; 0.9336 0.8400 0.9310"}}, "notes_on_the_results": {"doubts": ["In LDA, the Pbcn phase relaxed to a structure nearer to the tetragonal phase. It ended 0.04 Å rms from the pure tetragonal phase, with 0 atoms over 0.7 Å from its sites, and 4% of the way to the polar phase."]}, "run_times": ["one phase's search with PET-MAD, and its r²SCAN+rVV10 relaxations in our DFT code, 3 runs (96 atoms): 78 to 91 s each on 4 vCPUs (AMD EPYC).", "one phase's search with PET-MAD, and its r²SCAN+rVV10 relaxations in our DFT code, 17 runs (96 atoms): 62 to 153 s each on 8 vCPUs (AMD EPYC, Intel Xeon).", "tighter r²SCAN+rVV10 relaxations of the phases in our DFT code, 15 runs (96 atoms): 43 to 235 s each on 8 vCPUs (AMD EPYC, Intel Xeon).", "r²SCAN+rVV10 single points in our DFT code, with a search for lower electronic states and Bader charges (96 atoms): 2,229 s on 8 vCPUs (Intel Xeon).", "the phases, bands and saddle relaxed again in r²SCAN, in our DFT code, with steps from PET-MAD (96 atoms): 2,042 s on 8 vCPUs (Intel Xeon).", "tighter r²SCAN relaxations of the phases in our DFT code (96 atoms): 466 s on 8 vCPUs (AMD EPYC).", "r²SCAN single points in our DFT code, with a search for lower electronic states (96 atoms): 1,416 s on 8 vCPUs (Intel Xeon).", "the phases, bands and saddle relaxed again in PBEsol, in our DFT code, with steps from PET-MAD (96 atoms): 3,701 s on 8 vCPUs (Intel Xeon).", "tighter PBEsol relaxations of the phases in our DFT code (96 atoms): 202 s on 8 vCPUs (Intel Xeon).", "PBEsol single points in our DFT code, with a search for lower electronic states (96 atoms): 456 s on 8 vCPUs (Intel Xeon).", "the phases, bands and saddle relaxed again in LDA, in our DFT code, with steps from PET-MAD (96 atoms): 2,437 s on 8 vCPUs (Intel Xeon).", "tighter LDA relaxations of the phases in our DFT code (96 atoms): 142 s on 8 vCPUs (AMD EPYC).", "LDA single points in our DFT code, with a search for lower electronic states (96 atoms): 362 s on 8 vCPUs (Intel Xeon).", "HSE06 single points in our DFT code, with a search for lower electronic states (96 atoms): 2,691 s on 16 vCPUs (Intel Xeon).", "r²SCAN+rVV10 single points in our DFT code, with a search for lower electronic states, 3 runs (96 atoms): 144 to 421 s each on 8 vCPUs (AMD EPYC, Intel Xeon).", "HSE06 single points in our DFT code, with a search for lower electronic states (96 atoms): 70 s on one H100."]}